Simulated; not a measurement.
{"film": "amorphous In–Ge oxide (In:Ge = 5:1)", "defect": "one added H", "series": "Added H atoms in amorphous In–Ge oxide (In:Ge = 5:1), from site to site", "method": "Plane-wave PAW DFT in our DFT code, at the one k-point (¼, ¼, ¼) and at the film's own fixed lattice. r²SCAN found the structures, with the middle of a smooth cutoff at 330 eV in the searches and then at 540 eV. HSE06, DD-PBE0 and HISS are single points at those structures, at 510 eV. DD-PBE0 has 1/ε∞ = 0.26 of exact exchange, by the film's calculated ε∞, and HISS is a double range-separated hybrid. An even number of electrons was relaxed without spin, and then tested for a lower magnetic state in r²SCAN, but in the hybrids only at saddles with a narrow gap. \"HSE06, relaxed\" is no single point, but has each structure converged again in HSE06. At each charge DFT relaxed starting structures about the site, and for a full shell that stayed there a learned potential proposed more. The lowest form at the site was taken, which needn't be the lowest in the cell. Where hops were searched, it then settled, step by step, into any lower minimum that it reaches with its electrons kept, either over less than 0.2 eV or, if that minimum is no hop away, by a way no higher than its lowest hop. Values are for the settled form unless they say otherwise. H was searched throughout one sphere, of radius 3.5 Å about an O, so its forms lie at different places. At +1 it's a hydroxyl. At −1 it was searched as H⁻ on metal, and separately as a hydroxyl beside two electrons that metals trap within 4.2 Å of the H, and a level takes the lower of those in each method unless it says otherwise. That second search mostly began by drawing two metals together as the O between them made way, or by making room for a lone pair on any Sn, Sb or Ge. It had no learned potential, hops or settling, so how fast its form arises is unknown, and charge 0 wasn't started from it. A hop moves an O or H by over 1.5 Å to another site, or changes what an H is bonded to. It keeps any trapped electrons at every minimum and saddle on its way, and in r²SCAN has a barrier back of at least 0.15 eV. Its barrier is r²SCAN's highest saddle over the start, with no zero-point energy or correction for images. Where it has several, those within 0.1 eV of that one were tested too, and some lower ones, as where its prefactor is large. Its rate adds the waiting time over any of them that lengthens the wait by a quarter or more in some method. An untested one may still be the slowest. A rate is along that one way, and counts no time in any minimum but the start. A hop's end may fall further. A single hop may be undone, so these aren't the activation energies of diffusion. Climbing-image nudged elastic bands (NEBs) ran towards the likeliest neighbouring minima. A saddle was sought at each hump, and any that converged was relaxed down both sides, until saddles, or NEBs with no hump, joined the two ends, or a few rounds had run. The lowest hops found are given, with each sort of end in turn. Rates are from harmonic transition-state theory with quantum modes and no thermal expansion, times Skodje and Truhlar's tunnelling factor for a parabolic barrier. A prefactor is one saddle's rate divided by exp(−barrier/kT), so it includes the zero-point energy, which the barrier leaves out. Every method's rate has r²SCAN's prefactor, in which any other mode within 15 cm⁻¹ of zero counts as 15. The modes are the whole cell's, at the lower cutoff. Structures and charges are r²SCAN's. A metal counts as bonded to O and to H within 2.65 and 2.45 Å for In and 2.35 and 2.1 Å for Ge. A bond to O is broken or made if it passes that by 0.15 Å on both sides. Coordinates are in Å from the O, the vacant site, the H or the middle of two H.", "film's_making": "The film is modelled by 6 cubic and periodic cells of 155 atoms, with no surface and no hydrogen of their own. They're fully oxidised (In at +3, Ge at +4), so no cation dopes them, and they have no carriers. A learned potential cooled each from a melt, at 30 K/ps from 1,900 to 700 K, at no pressure. Its cations began mixed at random, and cells so small can't show whether they would separate. 1 more of this film's cells was dropped for beginning to crystallise. r²SCAN relaxed the cells to zero pressure, though a cube keeps a shear stress, mostly of 1 to 2 GPa, and aged them: it put a vacancy (neutral, and +2) or a proton at each O, or a hydride beside each metal atom, relaxed, undid that and relaxed again, and kept forms that were over 0.04 eV lower with no O–O or metal–metal bond. A wider search can still find lower ones. A sputtered or ALD film isn't made so, and its structure may differ.", "known_errors": "A random sample of defects was repeated, across some tens of amorphous oxides of In or Sn with various other cations. At the same structures, 55 r²SCAN barriers differed in VASP by 0.04 eV (root mean square; 5% of their mean). Against the RPA at the same structures, 227 barriers differed by 14% of their mean in r²SCAN, 8% in HSE06, 7% in DD-PBE0 and 18% in HISS (root mean squares). On average r²SCAN's were 7% lower, and HISS's 7% higher. The following tests are of the same methods in amorphous In–Ga–Zn oxides, and not in this film. At 34 sites r²SCAN's search was repeated with twice the effort and another seed. Of their 50 lowest barriers, 37 stayed within 0.05 eV. The rest moved by a median of 24%, and three several-fold, mostly as the defect began in another form. At the full cutoff and with opposite finite differences, 12 hops' r²SCAN prefactors moved by 0.08 of a decade (root mean square; 20%), but the harmonic approximation itself wasn't tested. Converged again in cells eight times as large, in r²SCAN at the lower cutoff, 61 barriers moved by 0.10 eV (root mean square; 12% of their mean), and most where the defect rearranges the film widely. Nine more had saddles whose filled level lay over r²SCAN's conduction edge or within 0.3 eV of it, and at least four of those ionised. Even with their electrons kept at the defect, the nine fell by 25% on average (17% in HSE06 at those structures), and two by over 75%. ", "lab_check": "Nothing that this method gives for defects in this film has been checked against measurements. Against six measured amorphous oxides with Sn or Mg, HSE06's gaps were on average 31% too narrow, and HISS's and DD-PBE0's 12 and 15% off (root mean squares). What follows is of the same method in oxides of In, Ga and Zn alone. We found no measurement of single hops in a film, or of H⁻'s, so only H⁺'s long-range diffusion was tested. For H⁺ in crystalline In₂O₃, HSE06's diffusivity at 450 °C was 6 times the measured one, within our bar of 30 times, but its activation energy was 44% (0.21 eV) too high, which misses our bar of 25%. In amorphous InGaZnO₄, HSE06's diffusivity (a geometric mean of eight cells) was off from four measured ones by a factor of 12 (from the logarithms' root mean square), within the bar of 30, being about 12 times too low at 100 °C and 19 times too high at 400. Its activation energy was 54% (0.44 eV) over the slope through those four, which misses the bar of 25%, and the other methods' were 46 to 68% over. The search was widened after the first comparison, in which HSE06 had a factor of 14 and 61%. The four are from one study, by way of a later paper's figure, of films rich in H whose ratio we took to be 1:1:1, and don't lie on one line: deuterium's slope up to 200 °C is 0.89 eV, and H's from 300 °C is 1.29. In crystalline ZnO, where we set no bar as measured slopes disagree, HSE06's diffusivity at 300 °C was about 85 times two measured ones, which traps may lower. Models of films' anneals and transistors' drift that were built on like calculations have missed their tests against measurements.", "cell": {"atoms": "In50 Ge10 O95", "side_Å": 12.72, "film's_density_g/cm³": 6.45}, "site": "cell 2, site 79, an O that was chosen at random, apart from its cell's others", "charges": [{"charge": "+1", "start": {"hydrogen_is": "a hydroxyl", "hydrogen": [{"nearest_O_Å": 0.973, "next_O_Å": 2.27, "between_those_O_Å": 3.2, "nearest_O's_metals": "In at 2.10 Å (5 O), In at 2.36 Å (5 O)", "Bader_charge_e": 0.57}]}, "search": "16 relaxations at neighbouring places, 36 NEBs and 41 saddles", "hops": [{"hop": "the proton moves to another O", "saddles_on_the_way": 2, "H_moves_Å": [1.27], "film's_change": {"furthest_move": "O by 1.09 Å", "move_over_0.5_Å": "2 O and 1 In", "bonds_broken": "4 In–O", "bonds_made": "4 In–O"}, "saddle": {"its_unstable_mode_moves_most": "H", "hydrogen": [{"nearest_O_Å": 1.199, "next_O_Å": 1.28, "between_those_O_Å": 2.47, "nearest_O's_metals": "In at 2.18 Å (6 O), In at 2.24 Å (6 O), In at 2.35 Å (6 O)", "Bader_charge_e": 0.6}], "atoms_within_3.5_Å_of_the_moving_H_xyz": "H 0.00 0.00 0.00; O 0.74 0.47 0.82; O -0.98 -0.44 -0.69; In -2.06 -0.45 1.21; O 1.73 -0.97 -1.57; In 2.64 0.59 -0.38; In -0.50 2.44 1.13; O -0.67 -1.90 1.87; In -0.17 -1.63 -2.20; In 1.41 -1.21 2.05; O -0.13 2.67 -0.92; O -2.43 1.58 0.52; In -1.95 2.04 -1.67; O 3.22 -1.07 0.78", "imaginary_wavenumber_cm⁻¹": 943}, "end": {"hydrogen_is": "a hydroxyl", "hydrogen": [{"nearest_O_Å": 0.977, "next_O_Å": 2.23, "between_those_O_Å": 3.15, "nearest_O's_metals": "In at 2.23 Å (6 O), In at 2.33 Å (6 O), In at 2.42 Å (6 O)", "Bader_charge_e": 0.58}]}, "end_over_the_start_eV": {"r²SCAN": 0.01, "HSE06": 0.02, "DD-PBE0": 0.02, "HISS": 0.02, "HSE06, relaxed": 0.03}, "barrier_eV": {"HSE06": 0.45, "DD-PBE0": 0.46, "HISS": 0.5, "HSE06, relaxed": 0.45}, "barrier's_range_across_methods": {"eV": 0.07, "percent_of_their_mean": 15}, "zero-point_change_eV": -0.12, "rates": {"100 °C": {"prefactor_THz": 570.0, "log10_of_the_rate_per_second": {"r²SCAN": 9.0, "HSE06": 8.7, "DD-PBE0": 8.6, "HISS": 8.0, "HSE06, relaxed": 8.7}, "range_in_decades": 0.9, "H's_rate_over_D's": 4.8}, "250 °C": {"prefactor_THz": 150.0, "log10_of_the_rate_per_second": {"r²SCAN": 10.0, "HSE06": 9.8, "DD-PBE0": 9.8, "HISS": 9.4, "HSE06, relaxed": 9.9}, "range_in_decades": 0.7, "H's_rate_over_D's": 3.1}, "400 °C": {"prefactor_THz": 76.0, "log10_of_the_rate_per_second": {"r²SCAN": 10.7, "HSE06": 10.5, "DD-PBE0": 10.5, "HISS": 10.2, "HSE06, relaxed": 10.5}, "range_in_decades": 0.5, "H's_rate_over_D's": 2.4}}}, {"hop": "the proton moves to another O", "saddles_on_the_way": 2, "H_moves_Å": [3.2], "film's_change": {"furthest_move": "In by 1.07 Å", "move_over_0.5_Å": "1 In and 3 O", "bonds_broken": "4 In–O", "bonds_made": "5 In–O"}, "saddle": {"its_unstable_mode_moves_most": "H", "hydrogen": [{"nearest_O_Å": 1.184, "next_O_Å": 1.21, "between_those_O_Å": 2.33, "nearest_O's_metals": "In at 2.10 Å (5 O), In at 2.12 Å (5 O), In at 2.32 Å (5 O)", "Bader_charge_e": 0.61}], "atoms_within_3.5_Å_of_the_moving_H_xyz": "H 0.00 0.00 0.00; O 0.91 0.59 -0.46; O -1.18 -0.19 0.22; In -1.06 1.15 -1.53; O -0.36 -1.48 -1.96; In 1.26 1.78 1.24; In -1.13 -2.39 -0.06; O 2.21 -0.03 1.89; In -2.19 0.14 2.01; In 2.29 -1.80 0.78; In 2.16 0.38 -2.16; O 0.78 -3.13 0.33; O 0.52 2.12 -2.59; O 2.72 -1.53 -1.37; O -1.91 -2.13 1.92", "imaginary_wavenumber_cm⁻¹": 695}, "end": {"hydrogen_is": "a hydroxyl", "hydrogen": [{"nearest_O_Å": 0.976, "next_O_Å": 1.9, "between_those_O_Å": 2.77, "nearest_O's_metals": "In at 2.17 Å (6 O), In at 2.30 Å (6 O), In at 2.35 Å (5 O)", "Bader_charge_e": 0.59}]}, "end_over_the_start_eV": {"r²SCAN": 0.5, "HSE06": 0.49, "DD-PBE0": 0.49, "HISS": 0.48, "HSE06, relaxed": 0.5}, "barrier_eV": {"HSE06": 0.81, "DD-PBE0": 0.82, "HISS": 0.83, "HSE06, relaxed": 0.8}, "barrier's_range_across_methods": {"eV": 0.03, "percent_of_their_mean": 3}, "zero-point_change_eV": -0.11, "rates": {"100 °C": {"prefactor_THz": 59.0, "log10_of_the_rate_per_second": {"r²SCAN": 2.9, "HSE06": 2.9, "DD-PBE0": 2.8, "HISS": 2.6, "HSE06, relaxed": 2.9}, "range_in_decades": 0.4, "H's_rate_over_D's": 3.4}, "250 °C": {"prefactor_THz": 23.0, "log10_of_the_rate_per_second": {"r²SCAN": 5.6, "HSE06": 5.6, "DD-PBE0": 5.5, "HISS": 5.4, "HSE06, relaxed": 5.6}, "range_in_decades": 0.3, "H's_rate_over_D's": 2.6}, "400 °C": {"prefactor_THz": 13.0, "log10_of_the_rate_per_second": {"r²SCAN": 7.1, "HSE06": 7.1, "DD-PBE0": 7.0, "HISS": 6.9, "HSE06, relaxed": 7.1}, "range_in_decades": 0.2, "H's_rate_over_D's": 2.2}}}, {"hop": "the proton moves to another O", "saddles_on_the_way": 2, "H_moves_Å": [3.38], "film's_change": {"furthest_move": "O by 1.08 Å", "move_over_0.5_Å": "2 O and 1 In", "bonds_broken": "3 In–O", "bonds_made": "3 In–O"}, "saddle": {"its_unstable_mode_moves_most": "H", "hydrogen": [{"nearest_O_Å": 1.196, "next_O_Å": 1.3, "between_those_O_Å": 2.4, "nearest_O's_metals": "In at 2.20 Å (5 O), In at 2.26 Å (5 O), In at 2.29 Å (6 O)", "Bader_charge_e": 0.59}], "atoms_within_3.5_Å_of_the_moving_H_xyz": "H 0.00 0.00 0.00; O 0.79 -0.86 -0.24; O -0.30 1.26 0.00; In 1.25 0.93 -1.42; O -2.15 -0.88 -0.79; In 0.68 -1.27 1.98; O -2.39 0.67 1.48; In -2.40 1.68 -0.48; O 0.57 0.62 2.86; In -0.76 1.99 2.09; O -0.82 -2.59 1.49; Ge -1.54 -2.09 -1.86; O 0.07 1.13 -3.20; In -2.68 -1.77 1.11; O 3.00 1.52 -0.53; In 1.62 -2.88 -0.95; O 2.71 -0.59 2.05", "imaginary_wavenumber_cm⁻¹": 1166}, "end": {"hydrogen_is": "a hydroxyl", "hydrogen": [{"nearest_O_Å": 0.993, "next_O_Å": 1.72, "between_those_O_Å": 2.7, "nearest_O's_metals": "In at 2.18 Å (5 O), In at 2.32 Å (6 O), In at 2.38 Å (6 O)", "Bader_charge_e": 0.61}]}, "end_over_the_start_eV": {"r²SCAN": 0.05, "HSE06": 0.11, "DD-PBE0": 0.11, "HISS": 0.16, "HSE06, relaxed": 0.11}, "barrier_eV": {"HSE06": 0.96, "DD-PBE0": 0.97, "HISS": 1.08, "HSE06, relaxed": 0.97}, "barrier's_range_across_methods": {"eV": 0.21, "percent_of_their_mean": 22}, "zero-point_change_eV": -0.14, "rates": {"100 °C": {"prefactor_THz": 860.0, "log10_of_the_rate_per_second": {"r²SCAN": 3.3, "HSE06": 2.0, "DD-PBE0": 1.8, "HISS": 0.4, "HSE06, relaxed": 1.9}, "range_in_decades": 2.9, "H's_rate_over_D's": 6.2}, "250 °C": {"prefactor_THz": 170.0, "log10_of_the_rate_per_second": {"r²SCAN": 5.9, "HSE06": 5.0, "DD-PBE0": 4.9, "HISS": 3.8, "HSE06, relaxed": 4.9}, "range_in_decades": 2.1, "H's_rate_over_D's": 3.4}, "400 °C": {"prefactor_THz": 78.0, "log10_of_the_rate_per_second": {"r²SCAN": 7.4, "HSE06": 6.7, "DD-PBE0": 6.6, "HISS": 5.8, "HSE06, relaxed": 6.6}, "range_in_decades": 1.6, "H's_rate_over_D's": 2.6}}}]}, {"charge": "−1", "start": {"hydrogen_is": "H on metal", "hydrogen": [{"nearest_O_Å": 2.463, "its_metals": "In at 1.98 Å (4 O), In at 1.99 Å (5 O)", "Bader_charge_e": -0.46}]}, "search": "22 relaxations at neighbouring places, 19 NEBs and 26 saddles", "ionising": "It can give electrons to the conduction band, as it becomes a hydroxyl. In r²SCAN the lowest such way found has its top 1.15 eV over the start. That is only an upper bound, and has no rate, since the band lies well over its true edge at this k-point.", "hops": [{"hop": "H moves among the metals", "saddles_on_the_way": 2, "H_moves_Å": [3.82], "film's_change": {"furthest_move": "O by 0.55 Å", "move_over_0.5_Å": "1 O", "bonds_broken": "1 In–O"}, "saddle": {"its_unstable_mode_moves_most": "H", "hydrogen": [{"nearest_O_Å": 2.41, "its_metals": "In at 1.82 Å (4 O), In at 2.26 Å (5 O)", "Bader_charge_e": -0.41}], "atoms_within_3.5_Å_of_the_moving_H_xyz": "H 0.00 0.00 0.00; In -1.74 0.53 0.06; In 1.36 1.11 -1.43; O -0.27 2.27 -0.75; O -1.75 -1.62 0.84; O 2.45 0.72 0.50; O 1.24 -2.24 1.26; O 2.33 -0.65 -1.81; O -2.31 0.41 -1.93; In -0.50 -1.64 2.63; O -0.09 -2.96 -1.17; Ge -1.74 -2.81 -0.47; In 2.86 -0.95 1.67; O -2.77 1.16 1.78", "imaginary_wavenumber_cm⁻¹": 155}, "end": {"hydrogen_is": "H on metal", "hydrogen": [{"nearest_O_Å": 2.344, "its_metals": "In at 1.75 Å (5 O)", "Bader_charge_e": -0.34}]}, "end_over_the_start_eV": {"r²SCAN": 0.39, "HSE06": 0.35, "DD-PBE0": 0.35, "HISS": 0.27, "HSE06, relaxed": 0.34}, "barrier_eV": {"HSE06": 0.6, "DD-PBE0": 0.6, "HISS": 0.66, "HSE06, relaxed": 0.59}, "barrier's_range_across_methods": {"eV": 0.11, "percent_of_their_mean": 18}, "zero-point_change_eV": -0.04, "other_saddles_that_slow_it": [{"over_r²SCAN's_highest_eV": {"r²SCAN": -0.04, "HSE06": -0.06, "DD-PBE0": -0.06, "HISS": -0.11}, "imaginary_wavenumber_cm⁻¹": 44, "zero-point_change_eV": -0.03, "prefactor_THz": {"100 °C": 43.0, "250 °C": 42.0, "400 °C": 42.0}}], "rates": {"100 °C": {"prefactor_THz": 45.0, "log10_of_the_rate_per_second": {"r²SCAN": 6.0, "HSE06": 5.5, "DD-PBE0": 5.5, "HISS": 4.7, "HSE06, relaxed": 5.6}, "range_in_decades": 1.3, "H's_rate_over_D's": 1.1}, "250 °C": {"prefactor_THz": 43.0, "log10_of_the_rate_per_second": {"r²SCAN": 8.1, "HSE06": 7.8, "DD-PBE0": 7.8, "HISS": 7.2, "HSE06, relaxed": 7.8}, "range_in_decades": 0.9, "H's_rate_over_D's": 1.1}, "400 °C": {"prefactor_THz": 42.0, "log10_of_the_rate_per_second": {"r²SCAN": 9.3, "HSE06": 9.0, "DD-PBE0": 9.0, "HISS": 8.6, "HSE06, relaxed": 9.0}, "range_in_decades": 0.7, "H's_rate_over_D's": 1.1}}, "notes": ["Its rates, and H's over D's (in r²SCAN), count the other saddle given too, while the barrier and the prefactor beside them are those of r²SCAN's highest alone. A height over it is from single points at both saddles, as the search left them, with spin tested only at a narrow gap. Relaxed HSE06 takes HSE06's."]}, {"hop": "H moves among the metals", "saddles_on_the_way": 2, "H_moves_Å": [3.81], "film's_change": {"furthest_move": "O by 1.37 Å", "move_over_0.5_Å": "7 O, 2 In and 1 Ge", "bonds_broken": "4 In–O and 1 Ge–O", "bonds_made": "7 In–O"}, "saddle": {"its_unstable_mode_moves_most": "H", "hydrogen": [{"nearest_O_Å": 2.125, "its_metals": "In at 1.70 Å (4 O)", "Bader_charge_e": -0.36}], "atoms_within_3.5_Å_of_the_moving_H_xyz": "H 0.00 0.00 0.00; In 0.50 0.13 1.62; O -1.71 0.45 -1.17; Ge -0.82 -0.90 -1.80; O 0.90 -1.06 -2.19; O 2.47 -0.86 0.26; Ge 1.94 -1.89 -1.00; O -1.73 -2.21 -0.95; O -0.88 1.33 2.61; O 0.81 -3.02 -0.31; In -1.51 2.55 -1.15; O 0.75 -1.66 2.64; O 2.37 0.85 2.21; O -2.42 -1.49 1.78", "imaginary_wavenumber_cm⁻¹": 165}, "end": {"hydrogen_is": "H on metal", "hydrogen": [{"nearest_O_Å": 2.254, "its_metals": "Ge at 1.59 Å (4 O), In at 2.02 Å (5 O)", "Bader_charge_e": -0.44}]}, "end_over_the_start_eV": {"r²SCAN": 0.06, "HSE06": 0.0, "DD-PBE0": 0.0, "HISS": -0.12, "HSE06, relaxed": 0.01}, "barrier_eV": {"HSE06": 0.85, "DD-PBE0": 0.84, "HISS": 0.71, "HSE06, relaxed": 0.85}, "barrier's_range_across_methods": {"eV": 0.24, "percent_of_their_mean": 28}, "zero-point_change_eV": 0.02, "rates": {"100 °C": {"prefactor_THz": 5.9, "log10_of_the_rate_per_second": {"r²SCAN": -0.1, "HSE06": 1.3, "DD-PBE0": 1.4, "HISS": 3.1, "HSE06, relaxed": 1.3}, "range_in_decades": 3.2, "H's_rate_over_D's": 1.1}, "250 °C": {"prefactor_THz": 8.0, "log10_of_the_rate_per_second": {"r²SCAN": 3.7, "HSE06": 4.7, "DD-PBE0": 4.8, "HISS": 6.0, "HSE06, relaxed": 4.7}, "range_in_decades": 2.3, "H's_rate_over_D's": 1.1}, "400 °C": {"prefactor_THz": 9.4, "log10_of_the_rate_per_second": {"r²SCAN": 5.8, "HSE06": 6.6, "DD-PBE0": 6.7, "HISS": 7.6, "HSE06, relaxed": 6.6}, "range_in_decades": 1.8, "H's_rate_over_D's": 1.2}}}]}], "note_on_the_runs": "A run of rough relaxations has up to four, with the time of all and the steps of the longest.", "run_times": ["rough r²SCAN relaxations of a search, in our DFT code, 10 runs (156 atoms): 173 to 1,977 s each on 4 vCPUs (AMD EPYC, Intel Xeon).", "rough r²SCAN bands, with their saddles and descents, in our DFT code, 55 runs (156 atoms): 133 to 11,245 s each on 4 vCPUs (AMD EPYC, Intel Xeon).", "r²SCAN saddle search and single point, in our DFT code, 6 runs (156 atoms): 185 to 614 s each on 8 vCPUs (AMD EPYC, Intel Xeon).", "single points in HSE06, DD-PBE0, HISS, with the search for lower states, in our DFT code, 10 runs (156 atoms): 36 to 58 s each on one H100.", "HSE06 saddle search and single point, in our DFT code, 5 runs (156 atoms): 31 to 42 s each on one H100.", "r²SCAN relaxation and single point, in our DFT code, 5 runs (156 atoms): 145 to 366 s each on 8 vCPUs (AMD EPYC, Intel Xeon).", "HSE06 relaxation and single point, in our DFT code, 5 runs (156 atoms): 20 to 31 s each on one H100.", "the whole cell's rough r²SCAN force constants, by finite differences, in our DFT code, 8 runs (156 atoms): 147 to 179 s each on one H100.", "single points in r²SCAN, HSE06, DD-PBE0, HISS, with the search for lower states, in our DFT code, 2 runs (156 atoms): 38 to 44 s each on one H100."]}